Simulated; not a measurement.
{"formula": "Sr2NpO4", "space_group": "Pbam", "property": "magnetic ground state among collinear orders", "method": {"name": "r²SCAN+U (U = 1 eV on Np)", "program": "dft", "known_error": "Our tests don't give its error for the magnetic order of a compound of Np or Pu, and it can choose the wrong order, or give one to a crystal that really has none."}, "notes": ["The moments are spins alone, and a site's is that within a sphere whose radius is about 0.4 of its atom's shortest bond.", "The values with spin–orbit coupling rest on a further run, with no atom moved and the spins started along c. All the others leave it out. A small change in an actinide's spin doesn't show that the coupling matters little.", "The moments on neptunium are the spins alone, without the orbital moment, which opposes the spin and is usually as large or larger. The real moments on neptunium, and their order, may be quite different, or they may vanish."], "caution": "Some of these results are doubtful; see the notes after them.", "values": {"magnetic_order": "ferromagnetic", "kind_of_order_is_decided_in_this_method": false, "net_moment_μB_per_formula_unit": 3.0, "magnetisation_T": 0.31, "site_moments_μB": {"Np": 2.58}, "with_spin_orbit": {"sizes_of_spin_moments_μB": {"Np": 2.45}, "net_spin_moment_μB_per_formula_unit": 2.87}, "without_it_on_the_same_k_points": {"sizes_of_spin_moments_μB": {"Np": 2.58}, "net_spin_moment_μB_per_formula_unit": 3.0}, "list_of_orders": [{"order": "spins opposed in none of the Np–Np pairs at 3.59 Å, half at 6.03 Å and none at 6.12 Å", "energy_meV_per_magnetic_atom": -0.1}, {"order": "spins opposed in none of the Np–Np pairs at 3.59 Å, half at 6.03 Å and all at 6.12 Å", "energy_meV_per_magnetic_atom": 0.0}, {"order": "parallel spins", "energy_meV_per_magnetic_atom": 0}, {"order": "spins opposed in none of the Np–Np pairs at 3.59 Å, all at 6.03 Å and none at 6.12 Å", "energy_meV_per_magnetic_atom": 0.1}, {"order": "spins opposed in all of the Np–Np pairs at 3.59 Å, half at 6.03 Å and all at 6.12 Å", "energy_meV_per_magnetic_atom": 2.2}]}, "structure": {"cell": {"a": 6.123, "b": 10.397, "c": 3.595}, "sites": [["Sr", "4g", 0.0624, 0.3206, 0], ["Np", "2b", 0, 0, 0.5], ["O", "4g", 0.2266, 0.0438, 0], ["O", "4h", 0.1428, 0.8064, 0.5]], "relaxed_in": "r²SCAN+U (U = 1 eV on Np)", "starting_structure": "a calculated one from the Open Quantum Materials Database"}, "ground_state": {"method": "r²SCAN+U", "program": "dft", "energy_above_hull_meV_per_atom": 0}, "notes_on_the_results": {"notes": ["By their coarse meshes of k-points, the list's energies can be several meV off.", "The magnetic order is undecided, since the lowest states are too close to rank with confidence. One of them has opposed spins and no net moment, and the values are for another.", "This is the lowest state found from ten collinear starts. The list's distances and energies, per Np, are from rougher runs with fewer k-points, on the structure relaxed from parallel spins. With the two compared states relaxed and with the full k-points, the lowest of them no longer lies lower. In the rougher runs, an opposed order at +2.2 meV per Np has a gap in r²SCAN+U that is 0.20 eV wider than parallel spins'. The list leaves out further states, from +1.1 up.", "The electrons with a U may settle in several states, and this is the lowest that a search found in this cell. A run that starts from free atoms' orbitals, with high parallel spins, ends instead in another insulating state. That lies 20 meV per atom above the lowest state that a search of the orbitals finds, with both on a starting guess that a learned potential had relaxed and DFT hadn't."]}}